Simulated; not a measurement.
{"material": "amorphous Hf₃₈Al₃₄Si₂₈ oxide", "family": "amorphous high-κ oxides", "design": {"base": "Al", "second": "Hf", "second_percent": 38, "third": "Si", "third_percent": 28, "fourth": null, "fourth_percent": 0, "nitrogen": 0}, "nominal_atomic_percent": {"Al": 12.01, "Hf": 13.43, "O": 64.66, "Si": 9.89}, "method": "One cell of this glass, which learned potentials quenched from the melt and DFT then relaxed. One cell's values scatter about the glass's. Springs kept the hot anions from pairing. So fast a quench leaves more disorder than a real glass has, and the composition may really crystallise or unmix. VASP then calculated the cells in r²SCAN+rVV10 at one k-point, without spin. A cell counts as relaxed if no force is over 0.15 eV/Å. A learned potential proposes how the ions follow a strain or a field, and directions in which it slides are pinned. That can leave one cell's modulus a fifth too high. The moduli are Voigt's averages, an upper bound. Neighbours are counted within 1.32 times the cation's usual distance to its three nearest anions, and their means are over the cations. The mean bond length averages each kind of bond's median. The formation energy is from the elements' crystals and molecules, whose runs had their own cutoff and k-meshes, with no correction. The electrons' responses are plain r²SCAN's. The spectrum is of independent electrons on a finer mesh, with the empty bands raised by HSE06's shift. Tauc's line is fitted where α is 30,000 to 200,000 per cm, and no gap is given where it ends well below the cells' lowest transitions. The index is at 633 nm, from ε∞ in a finite field, with that spectrum's dispersion.", "check_against_measurements": {"summary": "Against measurements on dense films and bulk glasses of oxides and oxynitrides, this method's mean error, and its root-mean-square error in a change, were: density 1% low and 5% (45 cases); Young's modulus 18% low and 21% (29 cases); index 1% high and 3% (34 cases); dielectric constant κ 3% low and 37% (76 cases); Tauc gap 13% low and 23% (31 cases, and 1 with no value). Over amorphous materials of all sorts, they were 1% high and 2% for 50 bond lengths, and 1% high and 13% for 53 coordination numbers. No formation energy or thermal conductivity was compared.", "properties": {"density": {"bar": "met", "least_change_taken_as_resolved": "12%"}, "Young's modulus": {"bar": "missed, with an error in a change of 21% (23% among films), against a bar of 11% and 64% for predicting no change", "least_change_taken_as_resolved": "26%"}, "refractive index": {"bar": "missed, with an error in a change of 4.1% among films, against a bar of 3.5% and 19% for predicting no change", "least_change_taken_as_resolved": "7%"}, "dielectric constant κ": {"bar": "missed, with an error in a change of 37% (45% among films), against a bar of 15% and 90% for predicting no change", "least_change_taken_as_resolved": "57%"}, "Tauc gap": {"bar": "missed, with an error in a change of 23%, against a bar of 9% and 39% for predicting no change", "least_change_taken_as_resolved": "26%"}, "mean bond length": {"bar": "missed, with an error in a change of 2.7% among films, against a bar of 2% and 22% for predicting no change", "least_change_taken_as_resolved": "4%"}, "mean coordination number": {"bar": "missed, with an error in a change of 13% (15% among films), against a bar of 10% and 69% for predicting no change", "least_change_taken_as_resolved": "17%"}}}, "atoms_in_the_cell": {"Al": 12, "Hf": 13, "O": 64, "Si": 10}, "density_g_per_cm3": 5.234, "youngs_modulus_gpa": 93.599, "mean_coordination": 4.771, "mean_bond_length_angstrom": 1.889, "formation_energy_ev_per_atom": -3.297, "static_dielectric_constant": 9.953, "refractive_index": 1.763, "tauc_gap_ev": 6.047, "bulk_modulus_gpa": 81.469, "shear_modulus_gpa": 35.765, "electronic_dielectric_constant": 3.047, "hse06_gap_between_levels_at_gamma_ev": 5.406, "failures": [], "structure_from_the_learned_potential": {"cubic_cell_side_angstrom": 10.79, "positions_angstrom": {"Al": [[4.854, 3.989, 3.897], [3.512, 2.722, 1.441], [2.644, 10.649, 5.308], [6.552, 1.854, 1.778], [4.885, 9.902, 7.013], [0.012, 8.743, 1.216], [5.418, 1.193, 4.678], [4.464, 3.843, 6.471], [0.546, 6.953, 9.561], [7.722, 2.959, 4.558], [4.239, 0.438, 9.366], [1.689, 2.941, 5.779]], "Hf": [[8.658, 9.779, 6.078], [5.431, 9.736, 1.582], [0.944, 1.361, 0.186], [7.077, 1.835, 7.67], [3.571, 7.216, 5.495], [0.62, 8.645, 4.66], [8.813, 3.157, 10.271], [7.001, 6.577, 0.698], [2.429, 3.432, 9.033], [5.619, 3.767, 9.906], [8.638, 6.281, 5.925], [1.933, 5.274, 3.13], [0.077, 0.926, 7.235]], "O": [[7.393, 7.595, 9.917], [1.748, 10.433, 3.797], [5.217, 2.642, 0.863], [8.651, 6.143, 1.658], [7.013, 2.259, 9.635], [9.849, 7.268, 8.813], [9.677, 7.97, 5.559], [10.268, 5.338, 6.78], [3.534, 9.888, 8.155], [1.04, 2.11, 8.72], [3.65, 3.997, 2.639], [7.12, 6.899, 4.806], [7.334, 4.73, 10.38], [1.704, 3.815, 4.36], [6.467, 3.437, 3.41], [0.101, 1.969, 1.902], [10.754, 2.83, 6.316], [7.323, 8.784, 1.887], [9.407, 9.445, 0.464], [8.813, 0.731, 7.198], [8.367, 4.146, 5.709], [2.752, 1.209, 1.846], [2.425, 8.95, 5.754], [6.906, 1.685, 5.533], [7.043, 9.559, 4.913], [3.295, 6.781, 7.399], [9.171, 2.341, 3.922], [10.104, 4.625, 10.742], [2.208, 3.1, 0.257], [5.278, 7.651, 1.303], [3.831, 7.149, 10.05], [4.843, 7.944, 4.089], [5.715, 0.358, 7.953], [5.824, 3.459, 7.551], [9.922, 1.522, 10.248], [1.856, 6.803, 4.488], [8.261, 2.504, 1.495], [2.778, 3.651, 6.989], [9.051, 0.134, 2.588], [0.123, 7.048, 0.519], [3.555, 9.505, 2.228], [0.803, 10.13, 8.051], [4.399, 10.788, 5.513], [5.363, 8.312, 6.451], [8.125, 8.955, 7.743], [10.528, 10.353, 5.591], [5.183, 5.36, 0.579], [4.479, 2.672, 5.065], [1.723, 5.613, 9.199], [1.86, 1.201, 6.087], [4.488, 5.198, 5.215], [1.104, 10.168, 1.216], [4.058, 2.227, 9.26], [4.086, 4.832, 8.973], [2.408, 0.164, 9.952], [5.629, 0.814, 2.971], [0.153, 5.164, 2.409], [1.65, 8.303, 9.539], [2.861, 6.375, 1.667], [7.086, 0.283, 0.978], [7.715, 6.422, 7.588], [0.037, 8.343, 2.891], [4.916, 10.31, 10.641], [8.889, 3.26, 8.115]], "Si": [[8.301, 7.579, 8.592], [9.43, 1.734, 2.477], [10.117, 5.708, 1.161], [4.134, 6.626, 0.773], [6.17, 8.182, 4.969], [2.331, 10.494, 2.269], [8.276, 10.032, 1.436], [3.236, 6.24, 8.877], [9.634, 3.886, 6.812], [2.063, 9.714, 8.939]]}}, "structure_relaxed_by_dft": {"cubic_cell_side_angstrom": 10.781, "positions_angstrom": {"Al": [[4.847, 3.988, 3.901], [3.513, 2.718, 1.445], [2.637, 10.635, 5.315], [6.536, 1.843, 1.774], [4.887, 9.887, 7.014], [0.009, 8.733, 1.208], [5.41, 1.185, 4.683], [4.46, 3.847, 6.478], [0.543, 6.94, 9.558], [7.715, 2.956, 4.559], [4.248, 0.446, 9.358], [1.691, 2.927, 5.78]], "Hf": [[8.66, 9.783, 6.057], [5.429, 9.715, 1.583], [0.952, 1.366, 0.176], [7.078, 1.83, 7.668], [3.571, 7.218, 5.487], [0.623, 8.623, 4.658], [8.803, 3.146, 10.265], [6.992, 6.547, 0.687], [2.426, 3.447, 9.027], [5.608, 3.762, 9.89], [8.624, 6.272, 5.902], [1.93, 5.262, 3.129], [0.073, 0.929, 7.247]], "O": [[7.373, 7.592, 9.908], [1.755, 10.416, 3.796], [5.209, 2.629, 0.858], [8.644, 6.138, 1.651], [7.01, 2.258, 9.631], [9.834, 7.263, 8.812], [9.662, 7.964, 5.546], [10.26, 5.351, 6.782], [3.537, 9.873, 8.152], [1.05, 2.111, 8.731], [3.65, 3.996, 2.64], [7.112, 6.898, 4.782], [7.33, 4.727, 10.373], [1.714, 3.806, 4.364], [6.459, 3.434, 3.411], [0.097, 1.986, 1.882], [10.755, 2.834, 6.328], [7.322, 8.771, 1.916], [9.393, 9.428, 0.455], [8.803, 0.733, 7.188], [8.365, 4.137, 5.711], [2.745, 1.213, 1.854], [2.419, 8.941, 5.762], [6.9, 1.68, 5.531], [7.029, 9.571, 4.901], [3.279, 6.8, 7.389], [9.165, 2.336, 3.926], [10.105, 4.609, 10.734], [2.225, 3.104, 0.257], [5.28, 7.633, 1.303], [3.838, 7.149, 10.038], [4.83, 7.96, 4.065], [5.705, 0.365, 7.949], [5.826, 3.456, 7.544], [9.913, 1.505, 10.221], [1.857, 6.799, 4.473], [8.247, 2.495, 1.492], [2.774, 3.648, 6.984], [9.049, 0.135, 2.586], [0.122, 7.035, 0.522], [3.54, 9.483, 2.193], [0.805, 10.128, 8.069], [4.395, 10.773, 5.517], [5.357, 8.3, 6.433], [8.118, 8.96, 7.723], [10.54, 10.341, 5.601], [5.159, 5.34, 0.564], [4.481, 2.673, 5.071], [1.727, 5.608, 9.196], [1.864, 1.195, 6.1], [4.477, 5.205, 5.214], [1.09, 10.17, 1.209], [4.06, 2.233, 9.247], [4.092, 4.837, 8.936], [2.427, 0.164, 9.956], [5.609, 0.809, 2.972], [0.147, 5.149, 2.418], [1.651, 8.289, 9.539], [2.845, 6.367, 1.66], [7.079, 0.275, 0.991], [7.702, 6.433, 7.566], [0.026, 8.345, 2.885], [4.925, 10.299, 10.628], [8.885, 3.263, 8.116]], "Si": [[8.288, 7.586, 8.582], [9.424, 1.736, 2.475], [10.112, 5.697, 1.161], [4.126, 6.62, 0.772], [6.165, 8.186, 4.944], [2.322, 10.484, 2.263], [8.271, 10.014, 1.441], [3.239, 6.246, 8.862], [9.633, 3.892, 6.815], [2.074, 9.701, 8.942]]}}, "run_times": ["melt and quench on the learned potential PET-MAD-S 1.6 (with VASP's single points, to correct its pressure), 6 runs (99 to 102 atoms): 6,050 to 8,520 s each on 4 vCPUs (AMD EPYC).", "r²SCAN+rVV10 relaxation in VASP, 6 runs (99 to 102 atoms): 312 to 884 s each on 16 vCPUs (AMD EPYC, Intel Xeon).", "r²SCAN response to a field in VASP, 4 runs (99 to 102 atoms): 658 to 1,421 s each on 16 vCPUs (AMD EPYC, Intel Xeon).", "r²SCAN+rVV10 force constants in VASP, 4 runs (99 to 102 atoms): 469 to 797 s each on 16 vCPUs (AMD EPYC, Intel Xeon).", "r²SCAN+rVV10 elastic constants in VASP, 6 runs (99 to 102 atoms): 694 to 1,452 s each on 16 vCPUs (AMD EPYC, Intel Xeon).", "HSE06 levels in VASP, 4 runs (99 to 102 atoms): 135 to 215 s each on 16 vCPUs (AMD EPYC, Intel Xeon).", "r²SCAN optical spectrum in VASP, 4 runs (99 to 102 atoms): 367 to 886 s each on 16 vCPUs (AMD EPYC, Intel Xeon)."]}